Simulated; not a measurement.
{"series": "On GaN(0001), with three Cl for every four top Ga atoms, one Ga atom takes one Br after another", "what_changes": "their number", "about": "These values are gathered from the members' own records, and the series may have further members that aren't given here. A pair of members is compared in the methods that have both. The methods disagree on it if two put it in opposite orders, each by more than any stated margin, and it's otherwise too close to tell if one is within that margin. Signs are counted likewise. A percentage is null where the mean size is within the margin. Agreement between methods doesn't show that they're right.", "quantities": [{"quantity": "the energy to take up the last ligand from its acid, in eV", "methods_and_checks": ["A model of a step in thermal atomic layer etching. Materials and reagents are varied systematically, so this pair needn't be a known or workable etch. Each value is the energy of its equation's right side less the left, so a large positive one is a very unfavourable step. What isn't in square brackets is a gas. Each gas is the one written molecule, though some would condense or form dimers, as those of Al and Ga do strongly. Plane-wave PAW DFT, with no zero-point terms. Learned potentials proposed the structures, r²SCAN+rVV10 converged them, and any other method is a single point on those. RPBE has no dispersion term, so can put a state that dispersion binds, as it does a large adsorbed molecule, far too high. This sort missed our check against the temperatures at which chlorosilanes and TiCl₄ begin to etch fluoride powders, which tests only an order. Over 17 cases, the energy of an atom's whole removal from one flat face in r²SCAN+rVV10 put 28 of 38 like pairs (74%) in the measured order, where the mark was 75% and chance gives 50%. Those cases rest on seven slabs, and no other ligand or sort of surface was tested. With two or more ligands on the atom, one search alone can miss a far lower form. "], "members": [{"member": "1", "note": "[surface] + HBr → [Ga with 1 Br] + HCl. Its own record lists a doubt.", "r²SCAN+rVV10": -0.14, "HSE06-D3(BJ)": -0.2, "rev-vdW-DF2": -0.16, "RPBE": -0.17, "ωB97M-V": -0.2}, {"member": "2", "note": "[Ga with 1 Br] + HBr → [Ga with 2 Br] + HCl. With 2 Br, 1 of the surface's own Cl has gone to a new site, and that state's energy includes this, on which the methods can differ much. With 2 Br, a ligand is mainly bonded to a neighbouring Ga atom. Its own record lists a doubt.", "r²SCAN+rVV10": -0.05, "HSE06-D3(BJ)": -0.15, "rev-vdW-DF2": -0.03, "RPBE": 0.09, "ωB97M-V": -0.04}], "agreement": {"margin": 0.03, "all methods but RPBE": {"on_each_member's_sign": {"agree": 1, "disagree": 0, "too_close_to_tell": 1}, "on_each_pair's_order": {"agree": 1, "disagree": 0}}, "all methods": {"on_each_member's_sign": {"agree": 1, "disagree": 1}, "on_each_pair's_order": {"agree": 1, "disagree": 0}}, "HSE06-D3(BJ) against r²SCAN+rVV10": {"on_each_member's_sign": {"agree": 2, "disagree": 0}, "on_each_pair's_order": {"agree": 1, "disagree": 0}, "mean_difference": -0.08, "mean_absolute_difference_as_percent_of_the_mean_size": 84.2, "mean_absolute_difference_in_changes_between_members_as_percent_of_their_mean_size": 44.4}, "rev-vdW-DF2 against r²SCAN+rVV10": {"on_each_member's_sign": {"agree": 1, "disagree": 0, "too_close_to_tell": 1}, "on_each_pair's_order": {"agree": 1, "disagree": 0}, "mean_difference": 0.0, "mean_absolute_difference_as_percent_of_the_mean_size": 21.1, "mean_absolute_difference_in_changes_between_members_as_percent_of_their_mean_size": 44.4}, "ωB97M-V against r²SCAN+rVV10": {"on_each_member's_sign": {"agree": 2, "disagree": 0}, "on_each_pair's_order": {"agree": 1, "disagree": 0}, "mean_difference": -0.025, "mean_absolute_difference_as_percent_of_the_mean_size": 36.8, "mean_absolute_difference_in_changes_between_members_as_percent_of_their_mean_size": 77.8}, "RPBE against r²SCAN+rVV10": {"on_each_member's_sign": {"agree": 1, "disagree": 1}, "on_each_pair's_order": {"agree": 1, "disagree": 0}, "mean_difference": 0.055, "mean_absolute_difference_as_percent_of_the_mean_size": 89.5, "mean_absolute_difference_in_changes_between_members_as_percent_of_their_mean_size": 188.9}}}]}